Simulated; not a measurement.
{"material": "amorphous SiO₂/largely crystalline HfO₂ with an oxide layer of 50% Tm and 50% Y", "family": "dipole layers between amorphous silica and largely crystalline hafnia", "design": {"dopant": "Y", "codopant": "Tm", "share": 50}, "added_cations_1e14_per_cm2": {"Tm": 3.63, "Y": 3.63}, "method": "Learned potentials made this structure. NEP89 quenched the two films, and PET-MAD relaxed them, and then, with every mass set to 25 u, melted the middle of the stack at 5000 K, held it at 3200 K for 4.5 ps, cooled it to 1400 K in 9 ps and then to 100 K, and relaxed it. r²SCAN in our DFT code at 500 eV (PAW, Γ point, dipole correction) then relaxed it for up to 12 steps, towards 0.12 eV/Å. Atoms tagged 0 stayed where the potentials put them, and those tagged 2 moved as one body. The undoped stacks' and crystalline oxides' values were calculated beforehand in our DFT code, with the same PAW files. A threshold shift is the vacuum step of a blank, which is the same stack with a layer of HfO₂, less this stack's. The learned potential is poor for open 4f shells, so it melted Lu in place of Tm, and only the DFT relaxation tells the two apart. There Tm is trivalent, with its 4f electrons held in the core, so their levels are left out of the gap.", "check_against_measurements": "This method missed its check: for six elements, differences between mean shifts were 0.32 V off, where 0.25 was allowed and predicting no change gives 0.44. That supports a large change's direction, and not its size. The other quantities are unchecked. No measured shift was compared for Tm. Measured with Y alone, in other stacks: −0.14 V for 0.1 nm of its oxide, and −0.22 V for 0.7 nm (Zheng et al., IEEE Transactions on Electron Devices, 2022).", "limits": "There is no silicon channel, gate metal or fixed charge, and the layer was put at the interface by hand. The potentials have no explicit long-range electrostatics. PET-MAD's energies favour large dipoles more than r²SCAN's do, so it probably exaggerates differences between layers. The slab's free faces can set its gap. The melt's height is fixed by an assumed volume for each oxide, which the added thickness mostly repeats.", "note": "This is one small glass. Its step scatters from glass to glass by 0.6 to 1.2 V, depending on the layer, so only the mean of many is a prediction. A state's shares are as our DFT code divides it among the atoms, and another division would give other shares.", "caution": "Some of these results are doubtful; see the notes after them.", "zero_of_the_shifts": "The blank only adds HfO₂ to HfO₂, which should shift nothing, yet its vacuum step lies 0.26 ± 0.05 V from that of the stack with no layer, for an unknown cause. So the zero of these shifts is unsure by about that much, and those from the blank were mostly more negative than the measured ones.", "threshold_shift_of_all_cells_V": {"mean": -0.305, "standard_error": 0.077, "cells": 127, "mean_from_the_stack_with_no_layer": -0.043}, "r2SCAN": {"vacuum_step_hafnia_less_silica_eV": -0.205, "slab_gap_eV": 3.951, "highest_filled_state_shares": {"O": 0.96, "Si": 0.0, "Hf": 0.04, "Y": 0.0, "Tm": 0.0}, "lowest_empty_state_shares": {"O": 0.64, "Si": 0.28, "Hf": 0.03, "Y": 0.03, "Tm": 0.02}, "threshold_shift_V": -1.794, "largest_force_left_eV_per_angstrom": 0.087, "dopants": {"Tm": {"effective_coordination_number": 5.12, "oxygen_bond_angstrom": 2.2, "share_of_its_oxygens_on_Si": 0.47, "share_of_its_oxygens_on_Hf": 0.53}, "Y": {"effective_coordination_number": 5.7, "oxygen_bond_angstrom": 2.301, "share_of_its_oxygens_on_Si": 0.52, "share_of_its_oxygens_on_Hf": 0.52}}, "Si_O_Si_bridges": 40, "oxygens_on_one_Si": 15, "O_O_bonds": 0}, "HSE06_on_that_structure": {"vacuum_step_hafnia_less_silica_eV": -0.26, "slab_gap_eV": 4.988}, "structure_from_the_learned_potentials": {"cell_angstrom": [10.5, 10.5, 29.0], "elements": "O O O O Si O O Si O O O Si O O Si O O Si O O O O O O O O O O Si O Si O Si O O Si O Si O O O O Si O Si O O Si O O Si Si Si O O Si O O O O O Si Si O Si Si O Si Si Si O O O O O O O O O O O Hf Hf O Hf Hf O O O O O O O O O O O O O Hf O Hf O Hf O O O Hf O O O O Hf O O O O O Hf O Hf O Hf Hf Hf Hf Hf Hf Hf Hf O O O Hf Hf O O Hf O O O Hf O Hf Y O O O O Tm Tm O Tm O O Y O Tm O O Y O Y O", "tags": "10111101010011110011001101001001100010001001010101010111000000010100100111211111222121211122212122222212121112221111221211211111212212222222111211111111111111111111", "positions_angstrom": [[1.334, 2.045, 9.921], [8.316, 8.392, 5.589], [4.62, 0.11, 10.86], [5.381, 3.069, 15.998], [0.707, 3.303, 10.695], [9.587, 5.239, 12.73], [6.318, 6.711, 5.41], [3.393, 4.52, 10.897], [1.421, 1.264, 5.664], [6.847, 1.143, 12.57], [6.534, 1.057, 6.089], [5.37, 5.598, 6.102], [4.85, 8.042, 11.812], [3.6, 5.901, 11.815], [8.578, 8.431, 13.188], [0.553, 3.067, 12.295], [9.181, 1.003, 5.73], [1.27, 0.757, 8.961], [9.204, 0.9, 11.419], [8.63, 2.875, 13.175], [0.269, 9.429, 5.865], [5.67, 9.144, 5.897], [7.904, 7.133, 12.372], [3.4, 7.316, 9.553], [2.613, 5.385, 7.705], [4.024, 3.243, 11.58], [7.86, 4.992, 8.266], [8.038, 2.604, 7.447], [4.442, 3.003, 14.599], [3.978, 0.631, 5.865], [2.709, 4.539, 6.321], [7.089, 4.895, 11.649], [3.412, 7.504, 11.226], [3.137, 3.019, 6.618], [5.168, 0.045, 8.162], [8.206, 8.943, 8.489], [0.606, 10.108, 9.99], [0.126, 0.5, 6.247], [1.202, 4.577, 5.728], [2.591, 0.856, 8.034], [4.265, 4.885, 9.562], [9.595, 8.329, 7.91], [6.825, 8.054, 6.171], [5.293, 4.139, 13.755], [2.78, 1.459, 6.533], [6.077, 2.079, 9.739], [8.992, 4.563, 5.926], [8.454, 5.768, 11.698], [10.44, 6.802, 5.936], [9.088, 0.451, 14.072], [10.389, 5.257, 6.409], [9.698, 9.965, 10.837], [3.793, 6.082, 8.545], [9.541, 7.994, 14.395], [9.744, 3.703, 10.057], [8.449, 1.252, 12.871], [3.939, 5.173, 5.433], [8.042, 10.459, 7.923], [7.034, 8.044, 7.8], [0.086, 0.824, 7.86], [4.993, 6.322, 7.502], [9.786, 8.22, 6.295], [7.77, 4.099, 6.916], [8.448, 9.203, 10.056], [9.235, 4.966, 9.136], [5.265, 0.756, 9.602], [6.305, 4.276, 6.258], [5.329, 0.082, 6.539], [9.998, 3.76, 13.317], [7.97, 1.132, 6.812], [10.423, 5.112, 8.044], [9.777, 9.018, 12.175], [5.802, 1.705, 18.338], [7.487, 3.557, 19.898], [5.742, 6.963, 23.536], [3.811, 5.716, 16.758], [4.297, 3.492, 19.976], [7.294, 7.348, 19.382], [1.963, 0.921, 19.149], [0.39, 5.019, 17.334], [8.505, 1.711, 21.774], [1.785, 8.708, 23.162], [4.371, 10.46, 22.063], [0.621, 1.879, 17.023], [9.618, 3.461, 22.063], [3.779, 5.1, 18.686], [5.783, 5.206, 21.58], [10.252, 3.438, 19.826], [2.659, 8.513, 17.463], [8.741, 8.534, 17.122], [8.184, 6.957, 23.588], [2.932, 10.459, 23.587], [3.256, 5.21, 21.775], [7.004, 10.468, 16.031], [0.491, 6.961, 23.534], [9.778, 6.956, 19.814], [5.742, 3.459, 23.538], [0.534, 8.707, 21.577], [2.932, 3.459, 23.59], [1.784, 5.209, 23.162], [8.183, 10.458, 23.586], [7.037, 8.708, 23.163], [5.349, 8.354, 17.289], [1.785, 1.707, 23.162], [4.71, 1.4, 14.324], [0.533, 5.21, 21.576], [9.307, 0.189, 20.066], [3.525, 7.598, 15.95], [2.164, 5.947, 19.355], [3.255, 1.71, 21.774], [8.507, 8.708, 21.773], [8.504, 5.21, 21.772], [8.893, 8.788, 19.079], [0.034, 9.988, 18.124], [7.132, 9.901, 19.211], [8.702, 1.633, 18.06], [8.183, 3.46, 23.59], [5.783, 1.701, 21.58], [1.511, 3.511, 16.405], [0.532, 1.7, 21.578], [0.375, 5.338, 19.379], [4.771, 6.739, 19.881], [7.035, 1.707, 23.164], [5.545, 8.635, 19.283], [1.847, 10.24, 17.252], [6.767, 5.428, 19.807], [7.421, 1.587, 19.548], [3.811, 1.679, 19.127], [4.37, 3.46, 22.066], [0.065, 1.528, 19.139], [2.932, 6.959, 23.588], [5.783, 8.707, 21.58], [4.458, 10.364, 19.902], [9.621, 10.46, 22.061], [7.035, 5.209, 23.164], [3.255, 8.709, 21.773], [0.492, 3.461, 23.532], [4.37, 6.961, 22.063], [5.742, 10.46, 23.536], [0.491, 10.459, 23.534], [7.123, 8.988, 13.676], [5.483, 1.099, 16.426], [5.346, 6.921, 14.903], [9.621, 6.96, 22.061], [5.653, 6.294, 12.88], [1.806, 4.486, 10.54], [3.582, 9.048, 14.459], [0.952, 10.094, 15.491], [0.039, 4.075, 14.804], [6.994, 8.237, 15.909], [1.378, 8.722, 13.871], [5.869, 4.992, 18.172], [6.099, 2.971, 11.708], [3.665, 0.788, 17.178], [2.185, 8.226, 11.901], [9.993, 6.232, 15.653], [7.809, 6.1, 15.837], [5.915, 5.162, 16.086], [2.796, 3.4, 17.952], [1.676, 7.086, 15.146], [5.141, 10.006, 13.002], [2.907, 3.318, 14.952], [9.335, 0.228, 16.25], [9.05, 6.137, 10.24]]}, "structure_after_r2SCAN": {"cell_angstrom": [10.5, 10.5, 29.0], "elements": "O O O O Si O O Si O O O Si O O Si O O Si O O O O O O O O O O Si O Si O Si O O Si O Si O O O O Si O Si O O Si O O Si Si Si O O Si O O O O O Si Si O Si Si O Si Si Si O O O O O O O O O O O Hf Hf O Hf Hf O O O O O O O O O O O O O Hf O Hf O Hf O O O Hf O O O O Hf O O O O O Hf O Hf O Hf Hf Hf Hf Hf Hf Hf Hf O O O Hf Hf O O Hf O O O Hf O Hf Y O O O O Tm Tm O Tm O O Y O Tm O O Y O Y O", "tags": "10111101010011110011001101001001100010001001010101010111000000010100100111211111222121211122212122222212121112221111221211211111212212222222111211111111111111111111", "positions_angstrom": [[1.34, 2.046, 9.9], [8.316, 8.392, 5.589], [4.61, 0.116, 10.837], [5.44, 2.994, 15.893], [0.717, 3.302, 10.674], [9.652, 5.183, 12.68], [6.318, 6.711, 5.41], [3.394, 4.522, 10.885], [1.421, 1.264, 5.664], [6.93, 1.066, 12.449], [6.534, 1.057, 6.089], [5.37, 5.598, 6.102], [4.927, 8.011, 11.694], [3.601, 5.918, 11.78], [8.652, 8.407, 13.125], [0.592, 3.01, 12.262], [9.181, 1.003, 5.73], [1.27, 0.757, 8.961], [9.296, 0.874, 11.343], [8.658, 2.825, 13.109], [0.269, 9.429, 5.865], [5.67, 9.144, 5.897], [7.975, 7.088, 12.351], [3.407, 7.334, 9.503], [2.613, 5.385, 7.705], [4.032, 3.244, 11.552], [7.86, 4.992, 8.266], [8.038, 2.604, 7.447], [4.502, 2.951, 14.503], [3.978, 0.631, 5.865], [2.709, 4.539, 6.321], [7.158, 4.857, 11.582], [3.46, 7.513, 11.163], [3.137, 3.019, 6.618], [5.168, 0.045, 8.162], [8.206, 8.943, 8.489], [0.657, 10.065, 9.943], [0.126, 0.5, 6.247], [1.202, 4.577, 5.728], [2.591, 0.856, 8.034], [4.267, 4.887, 9.55], [9.595, 8.329, 7.91], [6.825, 8.054, 6.171], [5.374, 4.098, 13.675], [2.78, 1.459, 6.533], [6.052, 2.106, 9.709], [8.992, 4.563, 5.926], [8.516, 5.733, 11.67], [10.44, 6.802, 5.936], [9.174, 0.387, 13.962], [10.389, 5.257, 6.409], [9.753, 9.924, 10.788], [3.793, 6.082, 8.545], [9.61, 7.981, 14.336], [9.745, 3.694, 10.044], [8.516, 1.199, 12.784], [3.939, 5.173, 5.433], [8.042, 10.459, 7.923], [7.034, 8.044, 7.8], [0.086, 0.824, 7.86], [4.993, 6.322, 7.502], [9.786, 8.22, 6.295], [7.77, 4.099, 6.916], [8.459, 9.19, 10.05], [9.235, 4.966, 9.136], [5.261, 0.774, 9.591], [6.305, 4.276, 6.258], [5.329, 0.082, 6.539], [10.034, 3.703, 13.279], [7.97, 1.132, 6.812], [10.423, 5.112, 8.044], [9.853, 8.958, 12.1], [5.942, 1.597, 18.2], [7.668, 3.436, 19.74], [5.925, 6.832, 23.38], [3.931, 5.613, 16.62], [4.459, 3.368, 19.825], [7.465, 7.223, 19.249], [2.11, 0.793, 19.001], [0.522, 4.956, 17.216], [8.688, 1.581, 21.618], [1.968, 8.578, 23.007], [4.554, 10.329, 21.907], [0.758, 1.784, 16.912], [9.802, 3.331, 21.907], [3.938, 4.982, 18.549], [5.966, 5.076, 21.424], [10.437, 3.32, 19.678], [2.769, 8.409, 17.328], [8.883, 8.382, 16.996], [8.367, 6.827, 23.433], [3.116, 10.328, 23.431], [3.439, 5.079, 21.619], [7.112, 10.388, 15.92], [0.675, 6.831, 23.379], [9.95, 6.836, 19.666], [5.925, 3.328, 23.382], [0.718, 8.577, 21.422], [3.116, 3.328, 23.435], [1.967, 5.078, 23.007], [8.367, 10.328, 23.431], [7.22, 8.578, 23.008], [5.469, 8.226, 17.175], [1.968, 1.576, 23.007], [4.798, 1.374, 14.16], [0.716, 5.079, 21.42], [9.474, 0.058, 19.922], [3.605, 7.484, 15.821], [2.335, 5.847, 19.214], [3.439, 1.58, 21.618], [8.69, 8.578, 21.618], [8.687, 5.08, 21.617], [9.058, 8.663, 18.952], [0.164, 9.868, 17.972], [7.298, 9.773, 19.048], [8.846, 1.514, 17.932], [8.366, 3.33, 23.434], [5.966, 1.57, 21.425], [1.602, 3.434, 16.312], [0.715, 1.57, 21.423], [0.553, 5.232, 19.256], [4.934, 6.611, 19.733], [7.218, 1.577, 23.009], [5.708, 8.511, 19.153], [1.979, 10.142, 17.129], [6.942, 5.304, 19.656], [7.554, 1.464, 19.411], [3.953, 1.559, 19.0], [4.553, 3.33, 21.911], [0.214, 1.417, 19.014], [3.116, 6.828, 23.432], [5.967, 8.576, 21.424], [4.628, 10.244, 19.748], [9.804, 10.33, 21.906], [7.219, 5.078, 23.009], [3.439, 8.579, 21.617], [0.676, 3.33, 23.376], [4.554, 6.83, 21.908], [5.926, 10.33, 23.38], [0.675, 10.329, 23.379], [7.192, 8.963, 13.577], [5.6, 1.027, 16.308], [5.452, 6.865, 14.785], [9.804, 6.829, 21.905], [5.71, 6.278, 12.778], [1.805, 4.492, 10.519], [3.666, 8.974, 14.352], [1.056, 10.048, 15.378], [0.078, 3.995, 14.757], [7.105, 8.163, 15.797], [1.436, 8.686, 13.783], [6.019, 4.881, 18.028], [6.128, 2.94, 11.736], [3.801, 0.672, 17.032], [2.252, 8.282, 11.804], [10.075, 6.204, 15.614], [7.917, 6.021, 15.688], [6.031, 5.076, 15.945], [2.916, 3.294, 17.828], [1.76, 7.008, 15.011], [5.196, 9.949, 12.935], [2.969, 3.268, 14.826], [9.457, 0.122, 16.149], [9.104, 6.151, 10.22]]}, "notes_on_the_results": {"known_limit": "Where our DFT code holds a lanthanide's 4f shell in the core, it uses pslibrary's PAW files with an added f projector. That projector was set by agreement with VASP, so a repeat in VASP isn't wholly independent. "}, "run_times": ["melt and quench of 2 cells with the learned potential PET-MAD, 64 runs (164 atoms): 2,358 to 5,002 s each on 4 vCPUs (AMD EPYC, Intel Xeon).", "r²SCAN relaxation in our DFT code, 128 runs (164 atoms): 153 to 1,364 s each on 16 vCPUs (AMD EPYC, Intel Xeon).", "HSE06 single point in our DFT code, 4 runs (164 atoms): 832 to 1,126 s each on 16 vCPUs (AMD EPYC, Intel Xeon)."]}